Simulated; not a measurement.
{"molecule": "RhCl2Br", "what": "How bromodichlororhodium ionises, takes up an electron and breaks into ions, in the gas", "formula": "BrCl2Rh", "about": "Each species is calculated as one molecule in vacuum, in its lowest form found. Molecules are chosen to fill series, and some have never been made.", "series": ["The ions of MCl2Br, in the gas", "The ions of RhCl2X, in the gas", "The ions of RhClₙBr, in the gas", "The ions of RhCl₃₋ₙBrₙ, in the gas", "Ions by the loss of Cl from MCl2Br, in the gas", "Ions by the loss of Cl from RhCl2X, in the gas", "Ions by the loss of Cl from RhCl₃₋ₙBrₙ, in the gas", "Ions by the loss of Br from MCl2Br, in the gas", "Ions by the loss of X from RhCl2X, in the gas", "Ions by the loss of Br from RhClₙBr, in the gas", "Ions by the loss of Br from RhCl₃₋ₙBrₙ, in the gas"], "method": {"program": "PySCF 2.15.1, with density fitting. Our own code converges most of its orbitals, by direct minimisation, moves the atoms, and does some of its sums in a faster order.", "structures": "Relaxed in ωB97X-D3(BJ) and def2-TZVP (def2-SVP on C and H past 12 atoms), with core potentials beyond Kr, and with diffuse s and p functions for an anion. Differences of its forces gave the harmonic vibrations. Hirshfeld's charges and spins rest on spherical, spin-restricted Hartree–Fock atoms in their ground configurations, with fractional fillings.", "search": "A neutral's shapes, conformers and spins were searched with the learned potential OrbMol-v2, and then with DFT. Each ion was relaxed in its likely spins, first in def2-SVP, from the neutral's structure, from forms that the potential proposed and, with up to 8 atoms, from stretched and bent ones. It's the lowest form that any start reached, even if its bonds changed. Other isomers weren't searched for, and may lie lower. For RhCl2Br⁺, a low form with other bonds that the search had passed over was then tried in ωB97M-V. Whatever its spin, such a further form is given only if, with the shared terms, it's over 0.05 eV below the first in ωB97M-V, and below it in another functional too.", "energies": "Differences of single points on those structures, with all electrons and scalar relativity (X2C), in x2c-TZVPPall with diffuse s, p and d functions (on H, x2c-TZVPall with a diffuse s). Each electronic state is the lowest found in ωB97X-D3(BJ), and the other methods start from it. Open shells are unrestricted, and so is a singlet where that was found to lower it. The main method is ωB97M-V, whose VV10 term is added after convergence, and B2GP-PLYP is a double hybrid. Each species has the spin that is lowest in ωB97M-V, unless all three other functionals put another lower. PBE0, and r²SCAN more so, tend to spread a hole or an extra electron too widely, which makes such ions too stable. An anion counts only if it holds its electron, in ωB97M-V and at its own structure, since the energy of one that doesn't depends on the basis.", "CCSD(T)": "On BHandHLYP's determinant of the same state, in x2c-QZVPPall with diffuse s to f functions (on H, x2c-TZVPPall with diffuse s and p). The empty orbitals are cut to the natural ones with fillings over about 10⁻⁴, and MP2 adds the rest. The valence is correlated, with the outer core of groups 1 to 12 and the filled d shell of groups 13 and 14. It isn't extrapolated to a complete basis.", "shared_terms": "Every method's value includes the same spin–orbit shift, from two-component X2C with Boettger's screening, in a split-valence basis, with 30% exact and 70% non-collinear Slater exchange, whose spin part is scaled where a transition metal's spin would otherwise change. In tests that scaling itself lowered a state by up to 0.14 eV (2% of an ionisation energy), and which states had it isn't recorded. The shift can also miss much of a degenerate level's lowering, which matters most in small radicals of heavy metals. Adiabatic values and thresholds are for 0 K, with the same unscaled zero-point energies. Vertical ones have none. An affinity is positive where the anion lies below the neutral.", "neutrals_whose_search_was_refined_in_PBE0-D3(BJ)_in_dft": ["RhCl2"]}, "checks_against_measurements": ["On 24 measured vertical ionisation energies of transition metals' compounds (d⁰ and d¹⁰ halides and oxides, metallocenes and two carbonyls), ωB97M-V is off by a mean of 0.22 eV (2.3%), which passes the limit of 5% that was set beforehand, as do its trends. It had no case like this one, so this counts as unchecked.", "On 23 measured adiabatic ionisation energies of transition metals' compounds (small oxides, carbonyls, Cp compounds and three monofluorides), ωB97M-V is off by a mean of 0.22 eV (2.9%), which passes the limit of 5% that was set beforehand, as do its trends. It had no case like this one, so this counts as unchecked.", "On 36 measured adiabatic electron affinities of transition metals' compounds (mostly oxides and carbonyls, with only two halides), ωB97M-V is off by a mean of 0.20 eV (9.8%), which passes the limit of 12% that was set beforehand, as do its trends. It had no case like this one, so this counts as unchecked.", "On 14 measured vertical detachment energies (two thirds of them of metal halides' closed-shell anions), ωB97M-V is off by a mean of 0.13 eV (2.7%), but that is too few to judge. It gave no value for 1 more. Its mean signed error is -2.0%, and its largest is 0.22 eV. Its differences between related molecules are 17% off, and 5 of the 5 that are clearly not zero have the right sign. The other methods' mean errors are PBE0-D3(BJ) 11.1% on 14, r²SCAN-D4 15.0% on 14, B2GP-PLYP-D3(BJ) 5.4% on 14, CCSD(T) 1.2% on 14.", "On 16 measured thresholds of dissociative ionisation (of halomethanes, three hydrides and three carbonyls), ωB97M-V is off by a mean of 0.25 eV (2.1%), which passes the limit of 3% that was set beforehand, as do its trends. It had no case like this one, so this counts as unchecked.", "Vertical affinities and the other thresholds have no check of their own."], "check_of_the_search": "120 of these molecules, of up to 25 atoms, were drawn at random and calculated again from other starts, with twice the search. Of 63 main-group ones, 59 kept their ionisation energies and adiabatic affinity within 0.05 eV (about 0.5% of an ionisation energy), and in 1 a value changed by over 0.2 eV or only one search found the ion. Of 57 with a transition metal, 54 kept their ionisation energies and adiabatic affinity within 0.05 eV (about 0.5% of an ionisation energy), and in none a value changed by over 0.2 eV or only one search found the ion.", "check_in_a_second_code": "Psi4 1.11 repeated ωB97M-V's single points for 56 small molecules drawn at random, from its own first guess and with no search for the electronic state. Of 99 adiabatic ionisation energies and affinities, 88 agree within 0.02 eV (about 0.2% of an ionisation energy, or 1% of an affinity), and 9 differ by over 0.1 eV. In 8 of those Psi4's total energies are the higher, as they would be if it stopped in a higher state. The median difference is 0.3 meV. ", "doubts": ["Some of these results are doubtful; see the notes after them."], "ionisation": {"vertical_ionisation_energy": {"eV": {"ωB97M-V": 10.0, "PBE0-D3(BJ)": 9.7, "r²SCAN-D4": 9.42, "B2GP-PLYP-D3(BJ)": 9.54, "CCSD(T)": 9.77}, "agreement": "They agree on its sign, and span 0.58 eV (6% of ωB97M-V's).", "of_which_eV": {"spin–orbit": -0.1}}, "adiabatic_ionisation_energy": {"eV": {"ωB97M-V": 10.01, "PBE0-D3(BJ)": 9.51, "r²SCAN-D4": 9.14, "B2GP-PLYP-D3(BJ)": 9.46, "CCSD(T)": 9.71}, "agreement": "They agree on its sign, and span 0.87 eV (9% of ωB97M-V's).", "of_which_eV": {"zero-point": 0.01, "spin–orbit": -0.02}}, "the_ion's_relaxation_from_the_neutral's_structure_in_ωB97M-V_eV": -0.08, "the_orbital_that_is_emptied_in_ωB97M-V": {"percent_on": {"Rh 4d": 45, "Br 4p": 40, "Cl 3p": 15}, "rms_radius_Å": 1.8, "without_that_electron_it_is_a": "doublet"}}, "attachment": {"vertical_electron_affinity": {"eV": {"ωB97M-V": 3.1, "PBE0-D3(BJ)": 3.02, "r²SCAN-D4": 2.87, "B2GP-PLYP-D3(BJ)": 2.79, "CCSD(T)": 2.94}, "agreement": "They agree on its sign, and span 0.31 eV (10% of ωB97M-V's).", "of_which_eV": {"spin–orbit": 0.01}}, "adiabatic_electron_affinity": {"eV": {"ωB97M-V": 4.22, "PBE0-D3(BJ)": 4.11, "r²SCAN-D4": 3.94, "B2GP-PLYP-D3(BJ)": 3.88, "CCSD(T)": 4.11}, "agreement": "They agree on its sign, and span 0.34 eV (8% of ωB97M-V's).", "of_which_eV": {"zero-point": 0.02, "spin–orbit": 0.06}}, "anion's_vertical_detachment_energy": {"eV": {"ωB97M-V": 4.89, "PBE0-D3(BJ)": 4.51, "r²SCAN-D4": 4.09, "B2GP-PLYP-D3(BJ)": 4.58, "CCSD(T)": 4.66}, "agreement": "They agree on its sign, and span 0.80 eV (16% of ωB97M-V's).", "of_which_eV": {"spin–orbit": 0.04}}, "the_ion's_relaxation_from_the_neutral's_structure_in_ωB97M-V_eV": -1.05, "the_extra_electron's_orbital_in_the_relaxed_anion_in_ωB97M-V": {"percent_on": {"Rh 4d": 71, "Br 4p": 17, "Cl 3p": 11}, "rms_radius_Å": 1.6, "without_that_electron_it_is_a": "quintet"}}, "breaking": {"a_threshold_is": "The least energy that an electron has to bring, for two parts at rest in their lowest forms. An ion can appear later than that, since no barrier or rate of breaking is calculated, and attachment happens only at the molecule's resonances, which aren't calculated either. A negative threshold means that the step gives out energy. To break a bond into neutrals or an ion pair, an electron usually has to excite the molecule first, which can take several eV more than the energy given. Only the breaks that are listed were calculated, and another, such as one within a ligand or the loss of H2 or HX, may need less.", "breaks": [{"parts": [{"species": "RhClBr", "name": "bromochlororhodium", "spins": {"RhClBr": "quartet", "RhClBr⁺": "triplet", "RhClBr⁻": "triplet"}, "in_ωB97M-V_eV": {"adiabatic ionisation energy": 9.96, "adiabatic electron affinity": 3.47}}, {"species": "Cl", "name": "chlorine atom", "spins": {"Cl": "doublet", "Cl⁺": "triplet", "Cl⁻": "singlet"}, "in_ωB97M-V_eV": {"adiabatic ionisation energy": 12.99, "adiabatic electron affinity": 3.59}}], "thresholds": [{"bond dissociation energy at 0 K": "RhCl2Br → RhClBr + Cl", "eV": {"ωB97M-V": 2.03, "PBE0-D3(BJ)": 2.08, "r²SCAN-D4": 2.38, "B2GP-PLYP-D3(BJ)": 2.38, "CCSD(T)": 2.19}, "agreement": "They agree on its sign, and span 0.35 eV (17% of ωB97M-V's).", "of_which_eV": {"zero-point": -0.04, "spin–orbit": -0.05}}, {"dissociative ionisation": "e⁻ + RhCl2Br → RhClBr⁺ + Cl + 2 e⁻", "eV": {"ωB97M-V": 11.98, "PBE0-D3(BJ)": 11.89, "r²SCAN-D4": 11.99, "B2GP-PLYP-D3(BJ)": 12.13, "CCSD(T)": 11.97}, "agreement": "They agree on its sign, and span 0.24 eV (2% of ωB97M-V's).", "of_which_eV": {"zero-point": -0.03, "spin–orbit": -0.1}, "dissociation_energy_of_RhCl2Br⁺_into_these_in_ωB97M-V_eV": 1.98}, {"dissociative ionisation": "e⁻ + RhCl2Br → RhClBr + Cl⁺ + 2 e⁻", "eV": {"ωB97M-V": 15.01, "PBE0-D3(BJ)": 15.06, "r²SCAN-D4": 15.41, "B2GP-PLYP-D3(BJ)": 15.27, "CCSD(T)": 15.09}, "agreement": "They agree on its sign, and span 0.40 eV (3% of ωB97M-V's).", "of_which_eV": {"zero-point": -0.04, "spin–orbit": -0.03}, "dissociation_energy_of_RhCl2Br⁺_into_these_in_ωB97M-V_eV": 5.01}, {"dissociative attachment": "e⁻ + RhCl2Br → RhClBr⁻ + Cl", "eV": {"ωB97M-V": -1.44, "PBE0-D3(BJ)": -1.16, "r²SCAN-D4": -0.85, "B2GP-PLYP-D3(BJ)": -1.15, "CCSD(T)": -1.29}, "agreement": "They agree on its sign, and span 0.59 eV (41% of ωB97M-V's).", "of_which_eV": {"zero-point": -0.05, "spin–orbit": -0.07}, "dissociation_energy_of_RhCl2Br⁻_into_these_in_ωB97M-V_eV": 2.78}, {"dissociative attachment": "e⁻ + RhCl2Br → RhClBr + Cl⁻", "eV": {"ωB97M-V": -1.56, "PBE0-D3(BJ)": -1.44, "r²SCAN-D4": -1.19, "B2GP-PLYP-D3(BJ)": -1.13, "CCSD(T)": -1.34}, "agreement": "They agree on its sign, and span 0.43 eV (28% of ωB97M-V's).", "of_which_eV": {"zero-point": -0.04, "spin–orbit": -0.01}, "dissociation_energy_of_RhCl2Br⁻_into_these_in_ωB97M-V_eV": 2.67}, {"ion pair": "e⁻ + RhCl2Br → RhClBr⁺ + Cl⁻ + e⁻", "eV": {"ωB97M-V": 8.4, "PBE0-D3(BJ)": 8.37, "r²SCAN-D4": 8.42, "B2GP-PLYP-D3(BJ)": 8.63, "CCSD(T)": 8.45}, "agreement": "They agree on its sign, and span 0.26 eV (3% of ωB97M-V's).", "of_which_eV": {"zero-point": -0.03, "spin–orbit": -0.06}}]}, {"parts": [{"species": "RhCl2", "name": "rhodium dichloride", "spins": {"RhCl2": "quartet", "RhCl2⁺": "quintet", "RhCl2⁻": "triplet"}, "in_ωB97M-V_eV": {"adiabatic ionisation energy": 10.34, "adiabatic electron affinity": 3.38}}, {"species": "Br", "name": "bromine atom", "spins": {"Br": "doublet", "Br⁺": "triplet", "Br⁻": "singlet"}, "in_ωB97M-V_eV": {"adiabatic ionisation energy": 11.71, "adiabatic electron affinity": 3.23}}], "thresholds": [{"bond dissociation energy at 0 K": "RhCl2Br → RhCl2 + Br", "eV": {"ωB97M-V": 1.42, "PBE0-D3(BJ)": 1.58, "r²SCAN-D4": 1.9, "B2GP-PLYP-D3(BJ)": 1.88, "CCSD(T)": 1.65}, "agreement": "They agree on its sign, and span 0.48 eV (34% of ωB97M-V's).", "of_which_eV": {"zero-point": -0.03, "spin–orbit": -0.15}}, {"dissociative ionisation": "e⁻ + RhCl2Br → RhCl2⁺ + Br + 2 e⁻", "eV": {"ωB97M-V": 11.76, "PBE0-D3(BJ)": 11.58, "r²SCAN-D4": 11.57, "B2GP-PLYP-D3(BJ)": 11.79, "CCSD(T)": 11.77}, "agreement": "They agree on its sign, and span 0.22 eV (2% of ωB97M-V's).", "of_which_eV": {"zero-point": -0.03, "spin–orbit": -0.19}, "dissociation_energy_of_RhCl2Br⁺_into_these_in_ωB97M-V_eV": 1.75}, {"dissociative ionisation": "e⁻ + RhCl2Br → RhCl2 + Br⁺ + 2 e⁻", "eV": {"ωB97M-V": 13.13, "PBE0-D3(BJ)": 13.33, "r²SCAN-D4": 13.71, "B2GP-PLYP-D3(BJ)": 13.55, "CCSD(T)": 13.32}, "agreement": "They agree on its sign, and span 0.58 eV (4% of ωB97M-V's).", "of_which_eV": {"zero-point": -0.03, "spin–orbit": -0.21}, "dissociation_energy_of_RhCl2Br⁺_into_these_in_ωB97M-V_eV": 3.12}, {"dissociative attachment": "e⁻ + RhCl2Br → RhCl2⁻ + Br", "eV": {"ωB97M-V": -1.96, "PBE0-D3(BJ)": -1.59, "r²SCAN-D4": -1.29, "B2GP-PLYP-D3(BJ)": -1.58, "CCSD(T)": -1.74}, "agreement": "They agree on its sign, and span 0.67 eV (34% of ωB97M-V's).", "of_which_eV": {"zero-point": -0.04, "spin–orbit": -0.18}, "dissociation_energy_of_RhCl2Br⁻_into_these_in_ωB97M-V_eV": 2.26}, {"dissociative attachment": "e⁻ + RhCl2Br → RhCl2 + Br⁻", "eV": {"ωB97M-V": -1.81, "PBE0-D3(BJ)": -1.68, "r²SCAN-D4": -1.43, "B2GP-PLYP-D3(BJ)": -1.35, "CCSD(T)": -1.61}, "agreement": "They agree on its sign, and span 0.46 eV (25% of ωB97M-V's).", "of_which_eV": {"zero-point": -0.03, "spin–orbit": 0.0}, "dissociation_energy_of_RhCl2Br⁻_into_these_in_ωB97M-V_eV": 2.41}, {"ion pair": "e⁻ + RhCl2Br → RhCl2⁺ + Br⁻ + e⁻", "eV": {"ωB97M-V": 8.53, "PBE0-D3(BJ)": 8.32, "r²SCAN-D4": 8.25, "B2GP-PLYP-D3(BJ)": 8.56, "CCSD(T)": 8.51}, "agreement": "They agree on its sign, and span 0.31 eV (4% of ωB97M-V's).", "of_which_eV": {"zero-point": -0.03, "spin–orbit": -0.04}}]}], "notes": ["In ωB97M-V the lowest dissociative ionisation here is e⁻ + RhCl2Br → RhCl2⁺ + Br + 2 e⁻, at 11.76 eV. It's the lowest in the other methods too.", "In ωB97M-V the lowest dissociative attachment here is e⁻ + RhCl2Br → RhCl2⁻ + Br, at -1.96 eV. Another is lower in PBE0-D3(BJ) and r²SCAN-D4."]}, "structures": [{"species": "RhCl2Br", "spin": "singlet", "spins_relaxed": ["singlet", "triplet", "quintet"], "electronic_energies_of_other_low_spins_over_this_one_eV": {"triplet": {"ωB97M-V": 0.02, "PBE0-D3(BJ)": -0.17, "r²SCAN-D4": -0.27, "B2GP-PLYP-D3(BJ)": 0.11}, "quintet": {"ωB97M-V": 0.4, "PBE0-D3(BJ)": 0.15, "r²SCAN-D4": -0.03, "B2GP-PLYP-D3(BJ)": 0.41}}, "starts_relaxed": {"by the learned potential": 54, "by DFT": 16}, "in_ωB97X-D3(BJ)": {"parts": [{"part": "Rh", "count": 1, "Hirshfeld_charge_e": 0.44}, {"part": "Cl", "count": 2, "distances_Å": {"Rh–Cl": 2.157}, "Hirshfeld_charge_e": -0.16}, {"part": "Br", "count": 1, "distances_Å": {"Rh–Br": 2.289}, "Hirshfeld_charge_e": -0.12}], "angles_degrees": {"Br–Rh–Cl": [102], "Cl–Rh–Cl": [106]}, "zero_point_energy_eV": 0.09, "harmonic_wavenumbers_cm⁻¹": "83 89 96 314 430 445", "atoms_Å": "Rh 0.000 0.000 0.000; Cl 0.801 -1.556 1.262; Cl -1.621 0.881 1.118; Br 1.617 1.615 0.128"}}, {"species": "RhCl2Br⁺", "spin": "quartet", "⟨S²⟩_in_ωB97M-V": 3.77, "spins_relaxed": ["doublet", "quartet", "sextet"], "electronic_energies_of_other_low_spins_over_this_one_eV": {"doublet": {"ωB97M-V": 0.02, "PBE0-D3(BJ)": 0.22, "r²SCAN-D4": 0.34, "B2GP-PLYP-D3(BJ)": 0.17}}, "starts_relaxed": {"by the learned potential": 60, "by DFT": 25}, "in_ωB97X-D3(BJ)": {"parts": [{"part": "Rh", "count": 1, "Hirshfeld_charge_e": 0.61, "Hirshfeld_spin": 1.61}, {"part": "Cl", "count": 2, "distances_Å": {"Rh–Cl": 2.128}, "Hirshfeld_charge_e": 0.06, "Hirshfeld_spin": 0.41}, {"part": "Br", "count": 1, "distances_Å": {"Rh–Br": 2.23}, "Hirshfeld_charge_e": 0.28, "Hirshfeld_spin": 0.56}], "angles_degrees": {"Br–Rh–Cl": [104], "Cl–Rh–Cl": [153]}, "zero_point_energy_eV": 0.097, "harmonic_wavenumbers_cm⁻¹": "92 94 116 330 432 499", "atoms_Å": "Rh 0.000 0.000 0.000; Cl 1.090 -1.793 0.351; Cl -1.805 1.121 -0.106; Br 1.580 1.487 -0.515"}}, {"species": "RhCl2Br⁻", "spin": "quartet", "⟨S²⟩_in_ωB97M-V": 3.76, "spins_relaxed": ["doublet", "quartet"], "electronic_energies_of_other_low_spins_over_this_one_eV": {"doublet": {"ωB97M-V": 0.01, "PBE0-D3(BJ)": 0.08, "r²SCAN-D4": 0.06, "B2GP-PLYP-D3(BJ)": 0.01}}, "starts_relaxed": {"by the learned potential": 40, "by DFT": 17}, "in_ωB97X-D3(BJ)": {"parts": [{"part": "Rh", "count": 1, "Hirshfeld_charge_e": 0.34, "Hirshfeld_spin": 2.4}, {"part": "Cl", "count": 2, "distances_Å": {"Rh–Cl": 2.338}, "Hirshfeld_charge_e": -0.45, "Hirshfeld_spin": 0.2}, {"part": "Br", "count": 1, "distances_Å": {"Rh–Br": 2.472}, "Hirshfeld_charge_e": -0.44, "Hirshfeld_spin": 0.21}], "angles_degrees": {"Br–Rh–Cl": [120], "Cl–Rh–Cl": [121]}, "zero_point_energy_eV": 0.066, "harmonic_wavenumbers_cm⁻¹": "60 72 77 222 307 321", "atoms_Å": "Rh 0.000 0.000 0.000; Cl 0.662 -2.160 0.603; Cl -2.228 0.668 0.236; Br 1.667 1.587 -0.900"}}], "notes_on_the_results": {"doubts": ["The methods disagree on the spin of RhCl2Br: the triplet is lower in PBE0-D3(BJ) and r²SCAN-D4, by up to 0.27 eV. The relaxed RhCl2Br is taken as the singlet in every method.", "The methods disagree on the spin of RhCl2Br: the quintet is lower in r²SCAN-D4, by up to 0.03 eV. The relaxed RhCl2Br is taken as the singlet in every method.", "The doublet of RhCl2Br⁺ lies too close to its quartet to be sure of its spin.", "The doublet of RhCl2Br⁻ lies too close to its quartet to be sure of its spin.", "The methods disagree on the spin of RhClBr⁺: the quintet is lower in PBE0-D3(BJ) and r²SCAN-D4, by up to 0.18 eV. The relaxed RhClBr⁺ is taken as the triplet in every method.", "In the reference determinant of B2GP-PLYP-D3(BJ), RhClBr⁺ is a mixture of spins (⟨S²⟩ is 2.17, against 2.00 for a pure triplet), which makes B2GP-PLYP-D3(BJ) less sure.", "The methods disagree on the spin of RhCl2⁺: the triplet is lower in ωB97M-V, by up to 0.05 eV. The relaxed RhCl2⁺ is taken as the quintet in every method.", "In the reference determinant of CCSD(T), RhCl2Br⁻ at the neutral's structure is a mixture of spins (⟨S²⟩ is 1.02, against 0.75 for a pure doublet), which makes CCSD(T) and B2GP-PLYP-D3(BJ) less sure.", "The lowest state of RhCl2Br at the anion's structure differs from the anion's by more than one electron's orbital, so a spectrum's first strong band may be another's."]}, "run_times": ["search over shapes, conformers and spins, with the learned potential OrbMol-v2, 2 runs (3 to 4 atoms): 13 to 19 s each on 4 vCPUs (AMD EPYC).", "ωB97X-D3(BJ) relaxations of a neutral species, with its vibrations, and its single points in four functionals and with spin–orbit coupling, and its ions at that structure, its Hartree–Fock orbitals and its dipole in small fields, in PySCF, 5 runs (1 to 4 atoms): 18 to 2,338 s each on 4 vCPUs (AMD EPYC).", "CCSD(T) in a quadruple-zeta basis, in PySCF, 6 runs (4 atoms): 206 to 1,427 s each on 16 vCPUs (AMD EPYC).", "search over the ions' shapes, conformers and spins, with the learned potential OrbMol-v2, 3 runs (3 to 4 atoms): 26 to 37 s each on 4 vCPUs (AMD EPYC).", "ωB97X-D3(BJ) relaxations of a cation, with its vibrations, and its single points in four functionals and with spin–orbit coupling, in PySCF, 5 runs (1 to 4 atoms): 14 to 2,119 s each on 4 vCPUs (AMD EPYC).", "ωB97X-D3(BJ) relaxations of an anion, with its vibrations, and its single points in four functionals and with spin–orbit coupling, in PySCF, 5 runs (1 to 4 atoms): 13 to 2,276 s each on 4 vCPUs (AMD EPYC).", "ωB97X-D3(BJ) relaxations of a cation, with a single point in ωB97M-V, in PySCF (4 atoms): 58 s on 4 vCPUs (AMD EPYC).", "CCSD(T) in a quadruple-zeta basis, in PySCF, 12 runs (3 atoms): 310 to 731 s each on 8 vCPUs (AMD EPYC, Intel Xeon).", "CCSD(T) in a quadruple-zeta basis, in PySCF, 6 runs (1 atoms): 6 to 16 s each on 4 vCPUs (AMD EPYC).", "a repeat of a neutral's Hartree–Fock orbitals, in PySCF (4 atoms): 20 s on 16 vCPUs (AMD EPYC)."]}